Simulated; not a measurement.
{"formula": "CuFeRhO4", "space_group": "P4_122", "property": "electric field gradients and quadrupole couplings", "method": {"name": "r²SCAN+U (U = 3 eV on Cu and 2.5 eV on Fe)", "program": "dft", "known_error": "In our tests on 74 crystals, none a known magnet or with a U, 83 quadrupole couplings lay typically 10% from the measured ones, but small ones can be far off, and in four salts with nearly degenerate d orbitals Fe's Mössbauer splittings were mostly 1.6 to 3 times too large."}, "notes": ["The gradients are for atoms at rest. Vzz is the tensor's principal value of largest size. A coupling is the size of eQVzz/h, for the isotope's tabulated quadrupole moment Q (Stone, IAEA, INDC(NDS)-0833, 2021). A site's number counts its element's sites in the structure's order.", "The gradients are those of the magnetic state, whose order, uneven filling of the orbitals or slight distortion can give a site a gradient or an asymmetry that the structure's symmetry forbids. Where it makes a site's atoms differ, the largest is given. An NQR line leaves out the hyperfine field of that order, which would split it.", "The remaining notes are on the crystal's structure and ground state.", "In our tests on ten oxides and oxychlorides of divalent Cu, the gap in r²SCAN with a U missed measured ones by 0.4 eV on average, and was from 1.0 too narrow to 0.4 too wide.", "r²SCAN+U can choose the wrong magnetic order, or give one to a crystal that really has none.", "Where Cu is beyond divalent, the gap and the moments can be false: r²SCAN with a U gave both to LaCuO₃, whose films are paramagnetic metals (Wang et al., arXiv:2504.07369, 2025)."], "caution": "Some of these results are doubtful; see the notes after them.", "values": {"sites": {"Cu": {"Vzz_1e21_V_per_m2": -18.2, "asymmetry": 0.03, "Vzz_axis": "at 70° to its shortest bond (to O)", "isotope": "63Cu", "quadrupole_coupling_size_MHz": 96.9, "highest_NQR_line_MHz": 48.5}, "Fe": {"Vzz_1e21_V_per_m2": 2.2, "asymmetry": 0.71}, "Rh": {"Vzz_1e21_V_per_m2": -2.31, "asymmetry": 0.49}, "O1": {"Vzz_1e21_V_per_m2": -4.95, "asymmetry": 0.83, "isotope": "17O", "quadrupole_coupling_size_MHz": 3.07, "highest_NQR_line_MHz": 0.834}, "O2": {"Vzz_1e21_V_per_m2": -4.83, "asymmetry": 0.31, "isotope": "17O", "quadrupole_coupling_size_MHz": 2.99, "highest_NQR_line_MHz": 0.881}}}, "structure": {"cell": {"a": 6.161, "c": 7.868}, "sites": [["Cu", "4c", 0.2545, 0.2545, 0.375], ["Fe", "4a", 0, 0.2489, 0], ["Rh", "4b", 0.5, 0.2463, 0], ["O", "8d", 0.0309, 0.2476, 0.744], ["O", "8d", 0.2495, 0.4635, 0.0073]], "relaxed_in": "r²SCAN+U (U = 3 eV on Cu and 2.5 eV on Fe)", "starting_structure": "a calculated one from the Open Quantum Materials Database"}, "ground_state": {"method": "r²SCAN+U", "program": "dft", "energy_above_hull_meV_per_atom": 43, "magnetic_order": "ferrimagnetic"}, "notes_on_the_results": {"notes": ["Among the atoms of Cu, Vzz lies along 4 different directions.", "By Löwdin's projections, Cu's d orbitals hold 9.35 electrons, and dxy + dx²−y² − (dxz + dyz)/2 − dz² is −0.57, with z along the axis of Vzz. These counts move charge from anions to cations, so they compare only between sites with like neighbours, and to about 0.03 electron. A positive imbalance makes Vzz more positive, but uneven p orbitals, which aren't counted, often outweigh it.", "Where the asymmetry is near 1, Vzz's sign and axis say little.", "The remaining notes are on the crystal's structure and ground state.", "The electrons with a U may settle in several states, and this is the lowest that a search found in this cell."]}, "run_times": {"this_property": ["r²SCAN+U single point with electric field gradients (28 atoms, 150 k-points, spin-polarised): 1.8 min on 16 vCPUs (Intel Xeon).", "r²SCAN+U single point (28 atoms, 150 k-points, spin-polarised): 1.8 min on 16 vCPUs (Intel Xeon).", "Together these used 57 vCPU-minutes."]}}